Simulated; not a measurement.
{"what": "The passage of one Ga atom through monolayer 1H-MoSe₂ with one Se vacancy in the upper face.", "series": ["Metals through monolayer 1H-MoSe₂ with one Se vacancy in the upper face (the metal changes)", "Ga through openings in monolayer 1H-MoSe₂ (the opening changes)", "Ga through sheets with one chalcogen vacancy in the upper face (the sheet changes)"], "method": "Plane-wave PAW DFT in our DFT code, with a smooth cutoff about 450 eV, Gaussian smearing of 0.01 eV, a dipole correction and a search for lower electronic states at each minimum and top. Structures, and every value that names no other method, are from r²SCAN+rVV10 on Γ alone, at its own lattice constant. The values of HSE06+rVV10, rev-vdW-DF2, RPBE are single points at those structures, and not their own minima or saddles. HSE06's rVV10 has our DFT code's own fitted damping. RPBE has no dispersion. Each value under energies includes the change that r²SCAN+rVV10 gave on a Γ-centred 3×3 k-mesh. The periodic cell is neutral, with one guest, and the sheet free-standing, with no substrate, metal film or field. Energies are static, with no zero-point or thermal terms, and with collinear spin and no spin–orbit coupling.", "search": "The learned potential PET-MAD-S 1.6 proposed the structures: it dropped the atom on up to ten spots of each face (or of one, where they're alike) and put it at 16 random places in the sheet, all within 2.5 Å of the defect's middle, and relaxed 13 ways through, of which 3 had their minima relaxed in DFT. The minima and tops given here were then relaxed in r²SCAN+rVV10, with every atom free and the cell fixed, the tops by a climbing elastic band. The atom was also dropped into the widest channel in r²SCAN+rVV10 itself. The path is the lowest over all those hops, which may be joined through copies by symmetry. Hops that looked far lower than the highest weren't climbed. No path was tried on which the atom stays behind in place of one of the sheet's, so a lower route may exist.", "lab_check": "The barriers are unchecked, as we found no measured one for a metal's passage through a known opening. Against related measurements, mostly on supported sheets or bulk crystals, r²SCAN+rVV10 missed two of our marks. Taking a top under the free atom's energy plus 0.3 eV as passable, it gave 4 of 5 reported outcomes (3 of them inferred with DFT's help), but not the only one that was blocked, Au at bilayer silica. For K on graphene it gave a binding 46% (0.46 eV) stronger, and a height just over 7% lower, than those on graphite, against marks of 25% and 7%. It met our marks on 6 bond lengths in graphene's holes (1.2% off on average; 4 are EXAFS fits of N-doped carbon powders) and on adatoms' sites and magnetism (5 of 6 right, but not Co's site).", "known_errors": "The search can miss a lower path or minimum. A second one, with other random starts and twice the effort, moved 5 of 58 random cases' barriers by over 0.1 eV: one down by 0.4 eV (53%), and four up by 8 to 14%. Another learned potential led DFT to a barrier over 0.1 eV lower in 2 of 27 (by 4 to 5%), and to such a deeper minimum in 1 of 28 (by 7% of its binding). Cells about twice as large moved 10 barriers by 0.05 eV on average (1.5% of their mean, but 45% of the smallest), and their binding energies by up to 7%, though the cases that depend most on the k-mesh weren't among them. In 4 cases VASP, on the same structures, differed by up to 0.02 eV in the barrier (at most 8%) and up to 0.13 eV in the binding energy (29% of that one).", "definitions": "A minimum counts if the guest has pulled none of the sheet's atoms from its place and lies within 3.3 Å of the defect's axis, or else only where no other was found. A landing is the lowest such one that an atom dropped from that side relaxed into, which can lie within the sheet, or at which the proposed paths stopped at over 2.2 Å from the middle on that side, if the way from there has the same top. A barrier is the path's top over that landing, so it leaves out the energy to get away again afterwards. The binding energy is the free atom's and the empty sheet's, less that of the deepest minimum that counts, which needn't lie on the path. A height is over the sheet's middle plane, as that lies about the atom. The solid metal is α-Ga.", "empty_sheet": {"cell": "Mo27Se53", "unstrained_lattice_constant_A": 3.304, "faces_are_alike": false, "widest_straight_channel_radius_to_the_nuclei_A": 1.83, "cell_moment_muB": {"r²SCAN+rVV10": 0.0, "HSE06+rVV10": 0.0, "rev-vdW-DF2": 0.0, "RPBE": 0.0}, "highest_filled_and_lowest_empty_level_from_the_upper_vacuum_eV": {"r²SCAN+rVV10": [-5.6, -4.42], "HSE06+rVV10": [-5.84, -4.23]}, "about": "This is the lowest form that was found from starts near the plain cut. One whose atoms have hopped to other sites could be lower.", "largest_move_as_the_opening_relaxed_A": 0.16}, "free_atom_moment_muB": {"r²SCAN+rVV10": 1.0, "HSE06+rVV10": 1.0, "rev-vdW-DF2": 1.0, "RPBE": 1.0}, "outcome": "In r²SCAN+rVV10 the cell's moment is 3 μB at the upper landing and 1 at the top, so the barrier assumes that the spin changes freely on the way.", "energies": {"barrier_from_above_eV": {"r²SCAN+rVV10": 3.73, "HSE06+rVV10": 3.8, "rev-vdW-DF2": 3.64, "RPBE": 3.7}, "barrier_from_below_eV": {"r²SCAN+rVV10": 2.99, "HSE06+rVV10": 2.98, "rev-vdW-DF2": 3.15, "RPBE": 3.31}, "binding_energy_eV": {"r²SCAN+rVV10": 2.72, "HSE06+rVV10": 3.04, "rev-vdW-DF2": 2.25, "RPBE": 1.66}, "top_over_the_free_atom_eV": {"r²SCAN+rVV10": 1.01, "HSE06+rVV10": 0.77, "rev-vdW-DF2": 1.39, "RPBE": 2.04}, "deepest_minimum_over_the_solid_metal_eV": {"r²SCAN+rVV10": 0.31}, "top_over_the_solid_metal_eV": {"r²SCAN+rVV10": 4.04}, "deepest_minimum_over_an_adatom_on_the_perfect_sheet_eV": {"r²SCAN+rVV10": -1.47, "HSE06+rVV10": -1.69, "rev-vdW-DF2": -1.12, "RPBE": -1.08}, "top_over_an_adatom_on_the_perfect_sheet_eV": {"r²SCAN+rVV10": 2.26, "HSE06+rVV10": 2.12, "rev-vdW-DF2": 2.52, "RPBE": 2.62}}, "agreement": {"barrier_from_above": "The 4 functionals span 0.16 eV (4% of r²SCAN+rVV10's value), and agree on the sign.", "binding_energy": "The 4 functionals span 1.38 eV (51% of r²SCAN+rVV10's value), and agree on the sign.", "top_over_the_free_atom": "The 4 functionals span 1.27 eV (126% of r²SCAN+rVV10's value), and agree on the sign."}, "rates": {"about": "log₁₀ of the passages a second of an atom at the upper landing, by Arrhenius's law with an assumed, and not calculated, attempt frequency of 10¹³ per second. It leaves out getting away on the far side, and the atom's leaving by easier ways.", "at_100_C": {"r²SCAN+rVV10": -37.4, "HSE06+rVV10": -38.3, "rev-vdW-DF2": -36.2, "RPBE": -37.0, "spread_in_decades": 2.2}, "at_400_C": {"r²SCAN+rVV10": -14.9, "HSE06+rVV10": -15.5, "rev-vdW-DF2": -14.3, "RPBE": -14.7, "spread_in_decades": 1.2}}, "landing_from_above": {"height_A": 1.95, "nearest_neighbours_A": {"Mo": [2.74, 2.74, 2.74]}, "guest_hirshfeld_moment_muB": 0.77, "guest_bader_charge_e": 0.23, "largest_move_of_a_sheet_atom_A": 0.11, "cell_moment_muB": {"r²SCAN+rVV10": 3.0, "HSE06+rVV10": 3.0, "rev-vdW-DF2": 3.0, "RPBE": 3.0}, "highest_filled_and_lowest_empty_level_from_the_upper_vacuum_eV": {"r²SCAN+rVV10": [-5.46, -4.57], "HSE06+rVV10": [-5.77, -4.39]}}, "landing_from_below": {"height_A": -3.52, "nearest_neighbours_A": {"Se": [2.71, 2.72, 2.75]}, "guest_hirshfeld_moment_muB": 0.0, "guest_bader_charge_e": 0.59, "largest_move_of_a_sheet_atom_A": 0.13, "cell_moment_muB": {"r²SCAN+rVV10": 1.0, "HSE06+rVV10": 1.0, "rev-vdW-DF2": 1.0, "RPBE": 1.0}, "highest_filled_and_lowest_empty_level_from_the_upper_vacuum_eV": {"r²SCAN+rVV10": [-4.97, -4.28], "HSE06+rVV10": [-5.44, -4.11]}}, "top_of_the_path": {"height_A": -0.44, "nearest_neighbours_A": {"Se": [2.28], "Mo": [2.3, 2.47, 2.64]}, "guest_hirshfeld_moment_muB": 0.01, "guest_bader_charge_e": 0.24, "sheet_bonds_opened": ["Mo–Se from 2.49 to 4.39 Å"], "largest_move_of_a_sheet_atom_A": 1.1, "cell_moment_muB": {"r²SCAN+rVV10": 1.0, "HSE06+rVV10": 1.0, "rev-vdW-DF2": 1.0, "RPBE": 1.0}, "highest_filled_and_lowest_empty_level_from_the_upper_vacuum_eV": {"r²SCAN+rVV10": [-5.22, -4.75], "HSE06+rVV10": [-5.66, -4.65]}, "energy_of_bending_the_sheet_alone_eV": 5.14}, "path": {"about": "From above to below, in r²SCAN+rVV10, without the finer mesh. Energies count from the landing from above, and the images' include the smearing's entropy.", "steps": [{"minimum_eV": 0.0, "height_A": 1.95, "nearest_neighbours_A": {"Mo": [2.74, 2.74, 2.74]}}, {"hop": "climbed", "top_eV": 2.95, "images_height_A": [1.95, 1.41, 1.11, 0.9, 0.64, 0.32], "images_eV": [0.0, 0.09, 1.15, 2.95, 2.51, 2.38], "images_cell_moment_muB": [3.0, 1.0, 1.0, 1.0, 1.0, 1.0]}, {"minimum_eV": 2.38, "height_A": 0.32, "nearest_neighbours_A": {"Mo": [2.5, 2.51, 2.75], "Se": [2.51]}}, {"hop": "climbed", "top_eV": 3.72, "images_height_A": [0.32, 0.29, -0.07, -0.44, -1.45, -1.89, -2.66, -3.12, -3.52], "images_eV": [2.38, 2.39, 2.98, 3.72, 3.32, 3.39, 3.34, 1.81, 0.75], "images_cell_moment_muB": [1.0, 1.0, 1.0, 1.0, 1.0, 1.0, 1.0, 1.0, 1.0], "its_dips_relaxed": [{"minimum_eV": 2.09, "height_A": -2.17, "nearest_neighbours_A": {"Se": [2.16], "Mo": [2.73, 2.73, 2.79]}}]}, {"minimum_eV": 0.75, "height_A": -3.52, "nearest_neighbours_A": {"Se": [2.71, 2.72, 2.75]}}], "crosses_this_far_from_the_axis_A": 0.9, "higher_paths_tops_eV": [3.75, 3.75]}, "structures": {"about": "Cartesian positions in Å, from r²SCAN+rVV10, of the guest and of 24 of the sheet's atoms about its way.", "cell": [[14.866, 8.583, 0.0], [-14.866, 8.583, 0.0], [0.0, 0.0, 17.0]], "empty": ["Mo 3.26 -1.88 -0.04", "Mo 1.57 0.90 -0.10", "Se 3.19 0.00 1.62", "Se 3.29 0.02 -1.70", "Mo -1.57 0.90 -0.10", "Se 0.00 0.00 -1.81", "Mo -3.29 3.79 0.00", "Se -1.60 2.76 1.62", "Se -1.66 2.84 -1.70", "Mo 0.00 3.77 -0.04", "Se 1.60 2.76 1.62", "Se 1.66 2.84 -1.70", "Mo 3.29 3.79 0.00", "Mo -1.64 -4.75 0.00", "Mo -3.26 -1.88 -0.04", "Se -1.59 -2.76 1.62", "Se -1.63 -2.86 -1.70", "Mo 1.64 -4.75 0.00", "Mo 0.00 -1.81 -0.10", "Se 1.59 -2.76 1.62", "Se 1.63 -2.86 -1.70", "Mo -4.93 0.95 0.00", "Se -3.19 0.00 1.62", "Se -3.29 0.02 -1.70"], "landing_from_above": ["Ga 0.00 0.00 1.90", "Mo 3.28 -1.90 -0.01", "Mo 1.65 0.95 -0.07", "Se 3.26 0.00 1.64", "Se 3.32 0.00 -1.70", "Mo -1.65 0.95 -0.07", "Se 0.00 0.00 -1.71", "Mo -3.29 3.81 0.00", "Se -1.63 2.82 1.64", "Se -1.66 2.88 -1.70", "Mo 0.00 3.79 -0.01", "Se 1.63 2.82 1.64", "Se 1.66 2.88 -1.70", "Mo 3.29 3.81 0.00", "Mo -1.65 -4.76 0.00", "Mo -3.29 -1.90 -0.02", "Se -1.63 -2.82 1.64", "Se -1.66 -2.88 -1.70", "Mo 1.65 -4.76 0.00", "Mo 0.00 -1.91 -0.07", "Se 1.63 -2.82 1.64", "Se 1.66 -2.88 -1.69", "Mo -4.95 0.95 0.00", "Se -3.25 0.00 1.64", "Se -3.32 0.00 -1.70"], "landing_from_below": ["Ga -1.69 0.95 -3.65", "Mo 3.27 -1.89 -0.03", "Mo 1.57 0.92 -0.10", "Se 3.17 0.00 1.62", "Se 3.30 0.02 -1.69", "Mo -1.59 0.99 -0.19", "Se 0.03 -0.04 -1.81", "Mo -3.31 3.81 -0.02", "Se -1.60 2.77 1.58", "Se -1.66 2.95 -1.76", "Mo 0.02 3.80 -0.05", "Se 1.58 2.77 1.62", "Se 1.69 2.86 -1.71", "Mo 3.29 3.80 0.01", "Mo -1.64 -4.76 0.00", "Mo -3.27 -1.92 -0.04", "Se -1.58 -2.78 1.60", "Se -1.66 -2.91 -1.72", "Mo 1.65 -4.76 0.00", "Mo 0.03 -1.90 -0.14", "Se 1.60 -2.78 1.62", "Se 1.67 -2.90 -1.72", "Mo -4.94 0.97 -0.02", "Se -3.16 0.03 1.55", "Se -3.36 -0.03 -1.73"], "top_of_the_path": ["Ga -0.77 0.11 -0.54", "Mo 3.38 -1.97 -0.17", "Mo 1.79 0.76 -0.33", "Se 3.24 -0.10 1.51", "Se 3.52 -0.06 -1.86", "Mo -2.34 1.49 0.43", "Se 0.50 -0.34 -2.38", "Mo -3.31 4.05 0.15", "Se -1.66 3.20 2.00", "Se -1.80 2.99 -1.54", "Mo -0.08 3.79 0.07", "Se 1.59 2.58 1.51", "Se 1.57 2.84 -1.72", "Mo 3.24 3.76 -0.02", "Mo -1.62 -4.74 -0.05", "Mo -3.26 -1.86 0.01", "Se -1.43 -2.73 1.49", "Se -1.68 -2.89 -1.77", "Mo 1.74 -4.84 -0.08", "Mo 0.29 -2.11 -0.37", "Se 1.73 -2.85 1.51", "Se 1.88 -3.11 -1.92", "Mo -5.11 0.89 0.10", "Se -3.51 -0.08 1.91", "Se -3.41 0.09 -1.55"]}, "run_times": ["relaxation with r²SCAN+rVV10 in our DFT code (3 atoms): 7 s on 8 vCPUs (AMD EPYC).", "starting structures, relaxed by the learned potential PET-MAD-S 1.6 (80 atoms): 46 s on 4 vCPUs (AMD EPYC).", "r²SCAN+rVV10 relaxations in our DFT code, with searches for lower electronic states, 24 runs (80 to 81 atoms): 147 to 1,194 s each on 16 vCPUs (AMD EPYC, AMD EPYC 9755, Intel Xeon).", "a search for resting places and paths, by the learned potential PET-MAD-S 1.6 (81 atoms): 1,111 s on 8 vCPUs (AMD EPYC).", "r²SCAN+rVV10 climbing elastic band in our DFT code, with a search for lower electronic states at its top, 6 runs (81 atoms): 1,072 to 3,568 s each on 16 vCPUs (AMD EPYC, Intel Xeon).", "single points in our DFT code, with searches for lower electronic states, by r²SCAN+rVV10, rev-vdW-DF2, RPBE, 5 runs (1 to 81 atoms): 396 to 2,186 s each on 16 vCPUs (AMD EPYC, Intel Xeon).", "HSE06+rVV10 single point in our DFT code, started from r²SCAN+rVV10's, with searches for lower electronic states, 4 runs (80 to 81 atoms): 49 to 71 s each on one H100.", "single points in our DFT code, with searches for lower electronic states, by r²SCAN+rVV10 (80 atoms): 2,602 s on 16 vCPUs (Intel Xeon).", "HSE06+rVV10 single point in our DFT code, started from r²SCAN+rVV10's, with searches for lower electronic states (1 atoms): 32 s on one H200.", "r²SCAN+rVV10 relaxation of the solid metal in our DFT code (4 atoms): 25 s on 8 vCPUs (AMD EPYC)."]}